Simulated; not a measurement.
{"fragment": "Ti(CH3NCH2)(N(CH3)2)3", "formula": "TiC8H23N4", "face": "γ-TiAl(110)", "about": "Part of a network of reactions for the thermal atomic layer deposition of TiAl on itself. The slab was cut from the crystal at rev-vdW-DF2's lattice (a = 2.808, c = 4.064 Å), and is 8.4 Å thick, with its lowest 57% of atoms held and Al outermost. Its indices are those of the usual four-atom cell, whose a is √2 times that one. In rev-vdW-DF2 it had the lowest surface energy, by only 1 to 3%, of 8 endings of 5 low-index faces that aren't polar, each in its smallest cell, at chemical potentials midway between those of the film's equilibria with its two neighbouring solids. In rev-vdW-DF2's tests of this slab with Cl, CO and an adatom, a finer k-mesh than the energies' moved an energy of adsorption by up to 0.02 eV (1.3%), a wider cell (where the site was the same) by 0.02 eV (1.4%), and more held layers by 0.09 eV (6.0%), where the percentages are of those energies' mean size. The film is taken to be this form of the crystal, though it may grow in another, or be amorphous. The clean slab has no moment in rev-vdW-DF2, but r²SCAN+rVV10 has a magnetic state that is 5 meV an atom lower, which isn't used.", "method": "Plane-wave PAW DFT. rev-vdW-DF2 made the structures and vibrations, from starts that learned potentials proposed, and r²SCAN+rVV10, optB88-vdW and RPBE are single points on those structures. optB88-vdW is close kin to rev-vdW-DF2, so their agreement shows little, and RPBE has no dispersion, so it binds large fragments too weakly. A star marks what is adsorbed. Each fragment is alone in its cell on a clean face, where a film that grows is crowded and rough. Energies are electronic, with no zero-point energy unless they say so. The slab is Al64Ti48, with its lowest 64 atoms held, in a cell of 1.83 nm² by 27.5 Å, with a dipole correction. Its k-mesh is 2×2 shifted for structures and 2×2 shifted for energies, which are extrapolated from a Gaussian smearing of 0.2 eV. Each energy had a search for lower electronic states. rev-vdW-DF2's also tested for a magnet, and the other methods have spin only where it found one. Free molecules and solids were relaxed in rev-vdW-DF2 too, in cells and meshes of their own, and each method has one cutoff for them and the slab. Atoms count as bonded within 1.22 times the sum of their covalent radii plus 0.1 Å, and hollows of different stacking aren't told apart. Wavenumbers are with the slab held still, so by the reduced mass the stretch of a bond to one of its atoms is too low, by up to about half where that atom is much the lighter.", "search": "The learned potential PET-MAD relaxed 64 starts, which were made by docking it at random sites. It then tried 32 changes to the lowest. Another learned potential relaxed 96 more starts. DFT relaxed 4 of the proposed structures.", "known_errors": ["Against 9 binding energies of H, O and small molecules on Ru, Rh and Ir, derived from measurements, the mean absolute error was 0.33 eV (29% of the mean size) in rev-vdW-DF2, 0.49 (43%) in r²SCAN+rVV10, 0.33 (29%) in optB88-vdW and 0.29 (25%) in RPBE. In rev-vdW-DF2, all of them were too strong. RPBE's error is mostly that of NH₃ and two alkanes, which it binds too weakly or not at all. In rev-vdW-DF2, 7 differences between them of over 0.2 eV (0.61 on average) were 25% off, and 100% had the right sign. So rev-vdW-DF2 missed our pass mark (0.2 eV and 25%, with differences under 50% off and 85% right in sign). Trends between faces are barely tested. No measured case had a halogen, a precursor or a large ligand, or was on Mo or a compound.", "In all 26 whole reactions that were checked against tabulated enthalpies (of metal halides, carbonyls and RuO₄), all four methods put the way from the gaseous precursor to the film too far uphill, by a mean 1.6 to 1.9 eV a molecule (47% to 57% of the mean size). Their spread doesn't show this error, and how it's shared among the steps is unknown.", "A random 75 early fragments were searched again, about three times as hard and from another seed. In rev-vdW-DF2 that found a state over 0.1 eV lower (3% of a mean formation energy) in 6 of them, by at most 0.8 eV. The larger ones among them had had about 50 to 65 starts on PET-MAD, where later ones have 112."], "first_starts_that_became_something_else_on_PET-MAD": {"Ti(N(CH3)2)3* + CH3NCH2*": 4, "Ti(CH3NCH2)(N(CH3)2)2* + N(CH3)2*": 1}, "formation_energy_eV": {"reaction": "Ti(solid) + 8 CH4(g) + 4 NH3(g) → Ti(CH3NCH2)(N(CH3)2)3* + 10.5 H2(g)", "rev-vdW-DF2": 4.41, "r²SCAN+rVV10": 5.1, "optB88-vdW": 4.02, "RPBE": 8.98, "range": "4.96 eV, 88% of their mean size (1.08 eV without RPBE)", "signs": "agree"}, "in_rev-vdW-DF2": {"bonded": "Ti to 4 Al and 1 Ti; C to 2 Al and 1 Ti; H to 1 Ti; N to 1 Al (×3)", "bonds_to_the_slab_Å": {"Ti1–Al(s)": [2.94, 2.97, 2.97, 3.09], "Ti1–Ti(s)": [2.95], "C2–Al(s)": [2.12, 2.39], "C2–Ti(s)": [2.48], "H4–Ti(s)": [2.03], "N5–Al(s)": [2.0], "N23–Al(s)": [1.96], "N32–Al(s)": [1.96]}, "own_bonds_Å": {"Ti1–N5": 2.17, "C2–N5": 1.48, "N5–C6": 1.47, "Ti1–C10": 2.56, "Ti1–N14": 1.93, "C10–N14": 1.45, "N14–C15": 1.44, "Ti1–N23": 2.39, "C19–N23": 1.47, "N23–C24": 1.47, "Ti1–N32": 2.36, "C28–N32": 1.47, "N32–C33": 1.48}, "bader_charge_e": -2.07, "bader_charges_e": {"Ti1": 1.52, "C2": -0.51, "N5": -1.31, "C6": 0.31, "C10": 0.31, "N14": -1.08, "C15": 0.35, "C19": 0.31, "N23": -1.33, "C24": 0.31, "C28": 0.31, "N32": -1.33, "C33": 0.3}, "work_function_eV": {"clean": 4.27, "with_it": 3.53}, "d_band_centre_of_the_bonded_atoms_when_clean_eV": 1.13, "largest_move_of_a_slab_atom_Å": 0.23, "poses_and_their_eV_above_it_on_the_structures_mesh": [["Ti to 4 Al and 1 Ti; C to 2 Al and 1 Ti; H to 1 Ti; N to 1 Al (×3)", 0.0], ["Ti to 3 Al; C to 1 Al; N to 1 Al (×2)", 0.03], ["Ti to 3 Al; C to 1 Al; N to 1 Al (×3)", 0.06], ["Ti to 1 Al; N to 1 Al (×3)", 0.11]], "structure_Å": "Ti1 0.00 0.00 1.73; C2 -2.91 1.12 1.17; H3 -3.58 1.63 1.89; H4 -2.23 1.98 0.86; N5 -2.17 0.03 1.85; C6 -2.86 -0.31 3.11; H7 -2.30 -1.06 3.68; H8 -3.88 -0.70 2.91; H9 -2.97 0.60 3.74; C10 0.63 0.02 4.21; H11 0.94 0.87 4.85; H12 -0.44 0.21 3.97; H13 0.66 -0.90 4.83; N14 1.43 -0.09 3.01; C15 2.83 -0.25 3.32; H16 3.25 0.66 3.81; H17 3.01 -1.10 4.00; H18 3.41 -0.43 2.40; C19 -1.32 -3.06 2.65; H20 -1.24 -4.15 2.48; H21 -1.40 -2.91 3.75; H22 -2.26 -2.74 2.17; N23 -0.16 -2.35 2.10; C24 1.02 -2.92 2.78; H25 1.01 -2.71 3.86; H26 1.03 -4.02 2.67; H27 1.95 -2.52 2.35; C28 -0.94 2.97 2.96; H29 -0.86 4.07 2.90; H30 -0.83 2.69 4.02; H31 -1.95 2.69 2.64; N32 0.11 2.32 2.15; C33 1.39 2.80 2.71; H34 2.25 2.40 2.16; H35 1.49 2.53 3.78; H36 1.44 3.91 2.64; Ti(s) 0.06 0.02 -1.22; Al(s) -2.31 -0.94 0.11; Al(s) -0.03 -2.49 0.16; Al(s) 0.16 2.54 0.21; Al(s) 2.40 0.82 -0.03; Ti(s) -2.20 1.68 -1.14; Al(s) -4.63 0.76 -0.04"}, "run_times": ["a search for a fragment's poses with the learned potential PET-MAD (148 atoms): 652 s on 16 vCPUs (AMD EPYC).", "relaxations with a learned potential, and not DFT (148 atoms): 32 s on one shared H100.", "rev-vdW-DF2 relaxation of a slab, 5 runs (112 to 148 atoms): 58 to 981 s each on 16 vCPUs (AMD EPYC, Intel Xeon).", "rev-vdW-DF2 single point on a slab, with a search for lower electronic states, 4 runs (112 to 148 atoms): 32 to 791 s each on 16 vCPUs (AMD EPYC, Intel Xeon).", "r²SCAN+rVV10 single point on a slab, with a search for lower electronic states, 2 runs (112 to 148 atoms): 96 to 141 s each on 16 vCPUs (AMD EPYC).", "optB88-vdW single point on a slab, with a search for lower electronic states, 2 runs (112 to 148 atoms): 53 to 88 s each on 16 vCPUs (AMD EPYC, Intel Xeon).", "RPBE single point on a slab, with a search for lower electronic states, 2 runs (112 to 148 atoms): 35 to 38 s each on 16 vCPUs (AMD EPYC).", "rev-vdW-DF2 force constants of an adsorbate by finite differences in the DFT code, 6 runs (148 atoms): 1,004 to 3,463 s each on 16 vCPUs (AMD EPYC, Intel Xeon)."]}